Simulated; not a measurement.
{"formula": "KYP2O7", "space_group": "P2_1/c", "property": "lattice thermal conductivity", "of": {"temperature_K": 600}, "method": {"name": "the phonons' Boltzmann equation with three-phonon, four-phonon and isotope scattering, and wave-like tunnelling between branches, on forces from r²SCAN", "program": "The DFT code, phono3py 4.13 and FourPhonon 1.3, with our own scripts for the force constants", "known_error": "In our tests near 300 K, some in PBEsol, crystals that were too anharmonic for this method or had imaginary modes came out at 0.3 to 4 times the measured value."}, "notes": ["The crystal is taken as perfectly ordered, and any mixing of its elements on one kind of site, as in a solid solution, would usually lower the conductivity, and greatly if their masses differ widely.", "An element's sites are numbered in the order in which the structure lists them.", "Wavevectors q are in the reciprocal axes of the conventional cell.", "The remaining notes are on the crystal's structure and ground state.", "The gap in r²SCAN is typically 20 to 30% too narrow, by our tests."], "caution": "Some of these results are doubtful; see the notes after them.", "values": {"conductivity_W_per_m_K": null}, "structure": {"cell": {"a": 7.596, "b": 10.992, "c": 8.632, "beta": 107.6}, "sites": [["K", "4e", 0.1715, 0.1799, 0.0739], ["Y", "4e", 0.231, 0.5933, 0.2502], ["P", "4e", 0.1278, 0.6052, 0.8088], ["P", "4e", 0.4448, 0.6455, 0.6937], ["O", "4e", 0.0128, 0.5042, 0.7052], ["O", "4e", 0.0676, 0.7302, 0.7348], ["O", "4e", 0.128, 0.5982, 0.983], ["O", "4e", 0.334, 0.6152, 0.5205], ["O", "4e", 0.3376, 0.582, 0.8093], ["O", "4e", 0.365, 0.0876, 0.7553], ["O", "4e", 0.4584, 0.7196, 0.2341]], "relaxed_in": "r²SCAN", "starting_structure": "a calculated one from the Materials Project"}, "ground_state": {"method": "r²SCAN", "program": "dft", "energy_above_hull_meV_per_atom": 10, "magnetic_order": "none"}, "notes_on_the_results": {"notes": ["The conductivity isn't settled, since the calculation gives its phonons a mean width of 19.4% of their frequencies, counting none as over 100%, which is too wide for the method, whose limit is 8%. That width may be the method's error, since the crystal has stiff bonds, with phonons up to 1231 cm⁻¹, and where such bonds swing, as in a molecular ion, this method can overstate four-phonon scattering. Without four-phonon scattering, whose calculated rates are unsure once they are so high, the mean width would be 7.8%. The fitted force constants give no imaginary phonon.", "The solution itself came to 0.80 W/(m K), as a mean over directions. That and the figures below may be far off, and count as no values. In our tests, crystals that were too anharmonic mostly came out at 0.4 to 0.9 times their measured conductivities, but CuI at 4 times. The force constants were fitted to the forces in 70 randomly displaced supercells, with Born charges found by perturbation theory with r²SCAN.", "By direction, the solution came to 0.73 W/(m K) along a, 0.75 along b and 0.93 along c, and its principal values are 0.71, 0.75 and 0.93. The lowest lies 1° from the normal to b and c.", "The heat capacity is 2.30 MJ/(m³ K). In displacements as large as classical thermal motion's, the cubic forces are 19% of the harmonic ones. The strongest bonds set that figure, which says little of a loosely held atom. Over all the modes, most of which carry little heat, the phonons' widths are on average 19.4% of their frequencies, and would be 7.8% without four-phonon scattering. Four-phonon collisions make 43% of the scattering of those that carry the heat.", "Half of the heat is carried by phonons below 79 cm⁻¹, and nine tenths below 582, in a spectrum that reaches 1231 and whose widest gap runs from 753 to 909. Half is carried by free paths of over 0.45 nm, in modes that hold 2.5% of the heat capacity. Half is carried by phonons that are faster than 1.8 km/s, and half by those that live longer than 0.31 ps. These medians follow whichever modes still carry the heat, so more scattering can raise them.", "By frequency, in steps of 100 cm⁻¹ from zero, the shares of the heat are 54, 14, 10, 3, 2, 7, 0, 0, 0 and 4%, with 5% above 1000. By branch, counted from the lowest at each wavevector, the first 6 carry 16, 14, 10, 2, 2 and 1%, and the other 126 together 55%.", "These are the 8 modes with the largest shares of the heat on this mesh of 125 wavevectors, each with its number of equivalent wavevectors, its frequency, speed and lifetime, and their joint share: branch 2 at q = (0, 1/5, 0), ×2, 25 cm⁻¹, 3.8 km/s, 2.9 ps, 4.1%; branch 2 at q = (0, 1/5, 1/5), ×4, 33 cm⁻¹, 3.5 km/s, 1.3 ps, 3.9%; branch 1 at q = (1/5, 0, 0), ×2, 17 cm⁻¹, 2.0 km/s, 5.4 ps, 3.6%; branch 1 at q = (1/5, 1/5, 0), ×4, 21 cm⁻¹, 2.1 km/s, 2.8 ps, 3.1%; branch 2 at q = (0, 0, 1/5), ×2, 17 cm⁻¹, 2.5 km/s, 2.4 ps, 2.1%; branch 3 at q = (1/5, 0, −1/5), ×2, 42 cm⁻¹, 4.1 km/s, 0.73 ps, 1.9%; branch 3 at q = (0, 1/5, 0), ×2, 31 cm⁻¹, 4.5 km/s, 0.90 ps, 1.8%; branch 1 at q = (1/5, 0, −1/5), ×2, 26 cm⁻¹, 2.2 km/s, 1.9 ps, 1.5%. The modes nearest Γ also stand for the longer waves that the mesh misses, so their shares, and those of the lowest frequencies, depend on the mesh. The four-phonon rates are sampled at random, so the lifetime and share of a mode that is scattered mostly that way can be far off.", "It would be 19% higher without four-phonon scattering, the same with one isotope of each element, and the same by relaxation times. Tunnelling between modes gives 84% of it, or 0.67 W/(m K), which is left out of the shares of the heat above. In grains of 100 nm, whose walls scatter every phonon, it is 0.80 W/(m K), or 100% as much. That includes 0.67 W/(m K) of tunnelling, which was calculated again with the walls' scattering added to the modes' widths. Of the heat in those grains, tunnelling aside, half is carried below 85 cm⁻¹ and nine tenths below 584, and the lowest three branches carry 39%. With tunnelling, the conductivity within such a grain is 0.73 W/(m K) along a, 0.75 along b and 0.93 along c. Tunnelling isn't calculated again for the mean values without four-phonon scattering and with one isotope of each element, but is held at 0.67 W/(m K).", "By the fitted force constants, the lowest optical mode at Γ is 45 cm⁻¹, with 62% of its kinetic energy on O (21% on O3 and 14% on O6), 19% on P (12% on P1) and 13% on K; and the lowest mode of the waves that double the cell, at q = (0, 0, 1/2), is 27 cm⁻¹, with 47% of its kinetic energy on O (13% on O3), 23% on Y, 17% on P (10% on P1) and 13% on K. Under 40 cm⁻¹ the fit can be off by tens of cm⁻¹, and can hide a weak instability. A mode can be low because its atoms are heavy, so these shares needn't show which atom is held most loosely.", "At 600 K its phonons are strongly damped. Heat then also shifts their frequencies, which is left out, and can change the value by a third or more. The widths and the four-phonon share may be too high, and the conductivity too low, since the crystal has stiff bonds, with phonons up to 1231 cm⁻¹, and where such bonds swing, as in a molecular ion, this method can overstate four-phonon scattering.", "A separate calculation of its harmonic spectrum, by frozen waves, found no imaginary mode at its own wavevectors."]}, "run_times": {"this_property": ["Drawing of randomly displaced supercells: 5 s on 4 vCPUs (AMD EPYC).", "r²SCAN single point, 74 runs: from 7 s (176 atoms, 1 k-point) to 1.8 min (220 atoms, 4 k-points) on 16 vCPUs, summing to 41 min.", "r²SCAN DFPT permittivity and Born charges with their ground state (44 atoms, 20 k-points, further k-points of its own for the field's response): 60 s on 16 vCPUs (Intel Xeon).", "phono3py and FourPhonon, phonon Boltzmann transport with three-phonon scattering and randomly sampled four-phonon processes, after a fit of force constants to given forces (44 atoms, 125 three-phonon q-points): 20 min on 16 vCPUs (AMD EPYC).", "Together these used 17 vCPU-hours."]}}